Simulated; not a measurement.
{"formula": "K3(CO3)F", "space_group": "R-3c", "property": "point defect", "of": {"defect": "Sr on K's site"}, "method": {"name": "DD-RSH-CAM supercell at one k-point, with the atoms held where r²SCAN left them after a search in PBEsol, and corrected for its size", "program": "VASP 6.6.1, with our DFT code for the band gap and the permittivities, and pydefect 0.10.1 for the correction", "known_error": "Seventeen donors' levels were 0.19 eV from measured ones on average, but the six deeper than 0.1 eV were 0.4 off and the worst 1.7."}, "notes": ["Charges from +1 to −1 were calculated, in a supercell of 64 atoms whose images lie 10.1 Å apart. There, at one mean-value k-point, away from Γ, VASP relaxed eleven defect structures with PBEsol, and then, with r²SCAN, the best at each charge that the defect held. A relaxation stops, often at its first step in the second functional, once it is predicted to gain under 4 meV more in the first or 8 meV in the second, and that gain is counted. One that runs out of steps may have up to 50 meV left. The size correction (after Kumagai and Oba) uses a static permittivity of 6.0 to 6.6 by axis.", "VASP then ran DD-RSH-CAM on four of the defect's structures and on the perfect cell, with the atoms held. Those are the states that were stable in r²SCAN or might become so, and the hybrid hasn't tested any other charge. The valence-band top is the perfect cell's highest level, moved by r²SCAN's step from its k-point to the true top, and the gap of 9.2 eV is DD-RSH-CAM's by our DFT code. DD-RSH-CAM's share of exact exchange falls from 100% at short range to 45% at long range, which is the inverse of the crystal's electronic permittivity, and is half way between at 0.3 Å.", "Only the nearest neighbours are listed, so longer bonds may be left out.", "The remaining notes are on the crystal's structure and ground state.", "The gap in r²SCAN is typically 20 to 30% too narrow, by our tests."], "caution": "Some of these results are doubtful; see the notes after them.", "values": {"host_band_gap_eV": 9.25, "stable_charges": [1, 0, -1], "further_charges_may_be_stable": true, "transition_levels": [{"charges": "+1/0", "above_valence_band_eV": 8.06, "below_conduction_band_eV": 1.19}, {"charges": "0/-1", "above_valence_band_eV": 8.44, "below_conduction_band_eV": 0.8}]}, "structure": {"cell": {"a": 7.421, "c": 16.106}, "sites": [["K", "18e", 0.4305, 0, 0.25], ["C", "6a", 0, 0, 0.25], ["O", "18e", 0.8254, 0, 0.25], ["F", "6b", 0, 0, 0]], "relaxed_in": "r²SCAN", "starting_structure": "a measured one from the Crystallography Open Database"}, "ground_state": {"method": "r²SCAN", "program": "our DFT code", "energy_above_hull_meV_per_atom": 3, "magnetic_order": "none"}, "notes_on_the_results": {"notes": ["As the Fermi level rises through the gap, the defect's charge goes from +1 to 0, then −1. (+1/0) lies 8.06 eV above the valence-band top and 1.19 eV below the conduction-band bottom. (0/−1) lies 8.44 eV above the valence-band top and 0.80 eV below the conduction-band bottom.", "Counting from the valence-band top, the study from r²SCAN's energies, in HSE06's gap of 5.9 eV, has (+1/0) at 3.94 eV. That puts (+1/0) 1.94 eV below HSE06's conduction-band bottom. That study's energy at a charge of 0 isn't plain r²SCAN's, whose self-interaction tends to spread a carrier. The trapped electron's energy is taken from its orbital, as calculated in the same structure without that carrier. Not all of that study's levels are settled.", "At a charge of +1, it has 2 F at 2.43 Å and 5 O at 2.54 to 2.71 Å, where K had 2 F at 2.58 Å and 5 O at 2.78 to 2.93 Å. At a charge of 0, with one unpaired electron and 48% of the atoms' spin on one C, it has 2 F at 2.46 Å, 5 O at 2.48 to 3.01 Å and 1 C at 2.93 Å, where K had 2 F at 2.58 Å and 5 O at 2.78 to 2.93 Å. At a charge of −1, it has 5 O at 2.41 to 2.97 Å, 2 F at 2.52 Å and 1 C at 2.67 Å, where K had 2 F at 2.58 Å and 5 O at 2.78 to 2.93 Å, and lies 0.4 Å off the site.", "At a charge of −1, DD-RSH-CAM leaves a force of 1.2 eV/Å, net of any in the perfect cell, on an atom, so that state might gain up to some tenths of an eV by relaxing. With self-interaction taken out, the study in r²SCAN traps an electron 1.94 eV from the conduction-band bottom, at a charge of 0. Methods can differ by half an eV or more on such a carrier, even on one structure.", "No starting structure put a second electron into the first one's distortion, so a state with two may lie lower than any here, which would deepen its level or add one.", "In the study in r²SCAN, the last electron at a charge of −1 is bound hardly more deeply, if at all, than one that traps itself in the perfect crystal, which gains 1.15 eV with its self-interaction avoided. So it may belong or pass to the host, and that charge may not be stable. In our tests on nine oxides of Zn, Cd or main-group metals, DD-RSH-CAM's gap was always wider than the measured one, by 0.7 eV on average. So this gap may be too wide, and levels may lie nearer one edge or both than is given."]}, "run_times": {"this_property": ["Our DFT code, r²SCAN DFPT permittivity and Born charges with their ground state (16 atoms, 50 k-points, further k-points of its own for the field's response): 10 s on 16 vCPUs (AMD EPYC).", "Our DFT code, RPA@r²SCAN dielectric matrix at one q-point with its ground state (16 atoms, 4 k-points, 1,068 empty bands, 150 eV screening cutoff): 17 s on 16 vCPUs (AMD EPYC).", "Our DFT code, DD-RSH-CAM single point (16 atoms, 3×3×3 k-mesh): 36 s on 16 vCPUs (Intel Xeon).", "Our DFT code, r²SCAN single point (16 atoms, 50 k-points): 9 s on 4 vCPUs (AMD EPYC).", "Our DFT code, HSE06 single point (16 atoms, 3×3×3 k-mesh): 16 s on 16 vCPUs (AMD EPYC).", "Our DFT code, r²SCAN single point with band energies (16 atoms, 80 k-points, bands at 4 k-points): 12 s on 4 vCPUs (AMD EPYC).", "Our DFT code, r²SCAN DFPT Γ-point phonons, permittivity and Born charges with their ground state (16 atoms, 50 k-points, further k-points of its own for the field's response): 29 s on 16 vCPUs (AMD EPYC).", "pydefect, finite-size charge corrections, 16 runs: 2 to 3 s each on 4 vCPUs, summing to 36 s.", "Its runs, timed or not, include those on the perfect crystal, and the semilocal search for the defect's structures."]}}